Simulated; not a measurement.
{"formula": "PbLa2S4", "space_group": "I-42d", "property": "spin–orbit splittings at the band edges", "method": {"name": "r²SCAN with spin–orbit coupling", "program": "dft", "known_error": "In our tests on 11 semiconductors with no atom heavier than tellurium, r²SCAN's split-off energies were typically 5% under the measured ones (in Carrier and Wei, arXiv:cond-mat/0403409), while its gaps are usually too narrow, and its spin splittings have had only one test against measurement (Sakano et al., arXiv:1205.3005)."}, "notes": ["The bands, and so the gap, were made self-consistent with spin–orbit coupling, with no atom moved.", "Coordinates of k are in the reciprocal axes of the conventional cell.", "The remaining notes are on the crystal's structure and ground state.", "The gap in r²SCAN is typically 20 to 30% too narrow, by our tests.", "With spin–orbit coupling a gap in r²SCAN is usually too narrow, so it needn't be nearer the real one than the gap without."], "caution": "The crystal's structure or ground state is in some doubt; see the notes after the results.", "structure": {"cell": {"a": 8.831, "c": 8.785}, "sites": [["Pb", "4a", 0, 0, 0], ["La", "8d", 0.3642, 0.25, 0.125], ["S", "16e", 0.0739, 0.1748, 0.3085]], "relaxed_in": "r²SCAN", "starting_structure": "a calculated one from the Materials Project"}, "values": {"r²SCAN_gap_without_the_coupling_eV": 2.44, "r²SCAN_gap_with_the_coupling_eV": 2.18, "valence_top_at": "near k = (0.44, 0.44, 0)", "conduction_bottom_at": "near k = (0.03, 0.03, 0.36)", "valence_spin_splitting_meV": 6, "conduction_spin_splitting_meV": 11}, "ground_state": {"method": "r²SCAN", "program": "dft", "energy_above_hull_meV_per_atom": 14, "magnetic_order": "none"}, "notes_on_the_results": {"notes": ["Without the coupling, neither edge is a threefold level that lies clear of the other bands, so no split-off energy is given.", "Spins at the valence edge: the band's two branches lie 5.8 meV apart. The edge lies 0.063 Å⁻¹ from the zone-boundary point k = (0.5, 0.5, 0), where time reversal makes them meet, and 18 meV higher than the band there. That is more than the splitting, so the edge has been moved by something else, and no linear coefficient describes it.", "Spins at the conduction edge: the band's two branches lie 11 meV apart. The edge is a valley away from the k-points at which time reversal makes them meet, so it has no linear coefficient. Of such points the band comes nearest to the edge at the zone-boundary point k = (0.5, 0, 0.5), 197 meV higher, near which its branches part by 2αk, with α of 0.15 eV Å roughly along [2 0 −3] and next to nothing across it.", "The remaining notes are on the crystal's structure and ground state.", "Learned potentials relaxed some other structures of this formula and put them higher, and DFT didn't calculate them, so one may still be lower."]}, "run_times": {"this_property": ["r²SCAN+SOC single point with band energies (14 atoms, 3×3×3 k-mesh, with a search for the band edges over many further k-points): 63 s on 16 vCPUs (Intel Xeon)."]}}